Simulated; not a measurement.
{"formula": "CsBeCrTe3", "space_group": "Cmcm", "property": "magnetic ground state among collinear orders", "method": {"name": "r²SCAN+rVV10", "program": "dft", "known_error": "On metals of V to Ni other than oxides and halides in our tests, it told rightly whether a magnet has a net moment or is an antiferromagnet in 82 of 96, made strong magnets' net moments 14% too large on average, and gave moments to 13 of 22 that have no magnetic order. Its competing phases and elements may have used any of our builds. Put on one zero, their energies agreed within 0.13 meV per atom in nine of ten, but about one magnetic run in fifty ended in another state."}, "notes": ["The moments are spins alone, and a site's is that within a sphere whose radius is about 0.4 of its atom's shortest bond.", "A label such as Te1 counts that element's sites, in the structure's order.", "The values with spin–orbit coupling rest on a further run, with no atom moved and the spins started along c. All the others leave it out.", "The polarisation is averaged over about 0.1 eV.", "Moments that are too large can reverse the polarisation's sign, as they do in iron.", "In our tests, without rVV10, r²SCAN made most magnetic metals' net moments too large, a few by over half. A weak moment can be several times too large, and even a large one may not be real."], "caution": "Some of these results are doubtful; see the notes after them.", "structure": {"cell": {"a": 4.028, "b": 16.721, "c": 10.77}, "sites": [["Cs", "4c", 0, 0.2553, 0.25], ["Be", "4c", 0, 0.5375, 0.25], ["Cr", "4a", 0, 0, 0], ["Te", "4c", 0, 0.9488, 0.25], ["Te", "8f", 0, 0.3912, 0.5525]], "relaxed_in": "r²SCAN+rVV10", "starting_structure": "a calculated one from the Open Quantum Materials Database"}, "values": {"magnetic_order": "ferromagnetic", "kind_of_order_is_decided_in_this_method": false, "net_moment_μB_per_formula_unit": 3.01, "magnetisation_T": 0.19, "site_moments_μB": {"Cr": 3.25, "Te1": -0.07, "Te2": -0.08}, "spin_polarisation_at_fermi_level_percent": 73, "with_spin_orbit": {"sizes_of_spin_moments_μB": {"Cr": 3.28}, "net_spin_moment_μB_per_formula_unit": 3.07}, "without_it_on_the_same_k_points": {"sizes_of_spin_moments_μB": {"Cr": 3.26}, "net_spin_moment_μB_per_formula_unit": 3.03}, "list_of_orders": [{"order": "parallel spins", "energy_meV_per_magnetic_atom": 0}, {"order": "spins opposed in none of the Cr–Cr pairs at 4.03 Å, none at 5.38 Å and all at 8.60 Å", "energy_meV_per_magnetic_atom": 0.7}, {"order": "spins opposed in none of the Cr–Cr pairs at 4.03 Å, all at 5.38 Å and none at 8.60 Å", "energy_meV_per_magnetic_atom": 9.8}, {"order": "spins opposed in none of the Cr–Cr pairs at 4.03 Å, all at 5.38 Å and all at 8.60 Å", "energy_meV_per_magnetic_atom": 9.8}]}, "ground_state": {"method": "r²SCAN+rVV10", "program": "dft", "energy_above_hull_meV_per_atom": 15}, "notes_on_the_results": {"notes": ["By their coarse meshes of k-points, the list's energies can be several meV off.", "The magnetic order is undecided, since the lowest states are too close to rank with confidence. One of them has opposed spins and no net moment, and the values are for another. The pairs that Te bridges at over 140° are Cr–Te–Cr at 5.38 Å (145°).", "This is the lowest state found from nine collinear starts. The list's distances and energies, per Cr, are from rougher runs with fewer k-points, on the structure relaxed from parallel spins. With the full k-points, and relaxed only where that promised a gain, the best other state lies 0.8 meV per Cr higher. The list leaves out further states, from +14.9 up.", "It isn't a half-metal: the minority spin has a gap of 1.64 eV, but the Fermi level lies 0.07 eV below it."]}}